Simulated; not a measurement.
{"formula": "Ga2SbAs", "space_group": "P-4m2", "property": "phonon spectrum", "method": {"name": "harmonic phonons by finite displacements in r²SCAN+rVV10", "program": "The DFT code for the forces and phonopy 4.13 for the interpolation, with our own scripts for the force constants and sums", "known_error": "In our tests of r²SCAN on insulators without moments, the highest optical frequency at Γ, without any longitudinal shift, was typically 1.3% from the measured one (91 crystals) and the entropy at 298 K 1.2% (62), with nine in ten within about 6 and 4%, but one soft polar mode was 30% too low."}, "notes": ["The force constants are from frozen waves at 7 distinct wavevectors, on a superlattice that is at least 11 Å across.", "The LO–TO splitting is from Born charges and ε∞ found by perturbation theory with r²SCAN.", "The optical frequencies at Γ are without the shift of the longitudinal modes.", "The sums over the modes are given whether or not the crystal survives to each temperature, and leave out anharmonicity and thermal expansion.", "An instability between the calculated wavevectors could be missed, as could a weak one to a uniform strain.", "The Debye temperature is that of a Debye spectrum with the same mean frequency, and can lie far from the usual one, which rests on the sound waves.", "The dispersion's lines are in the reciprocal axes of the conventional cell, and run from Γ up to the wave that doubles the primitive cell. A point with * is interpolated, which is least sure for the lowest branches, and can make a real mode imaginary. At ζ = 0 the longitudinal modes have their shift for that direction.", "The values leave out spin–orbit coupling.", "The remaining notes are on the crystal's structure and ground state.", "The ground state's two gaps alone don't show whether spin–orbit coupling has inverted the bands.", "With spin–orbit coupling a gap in r²SCAN+rVV10 is usually too narrow, unless the bands are inverted, so it needn't be nearer the real one than the gap without."], "caution": "The crystal's structure or ground state is in some doubt; see the notes after the results.", "values": {"has_imaginary_modes": false, "highest_frequency_cm-1": 260, "optical_frequencies_at_gamma_cm-1": [66, 66, 188, 222, 226, 226, 245, 245, 248], "highest_longitudinal_frequency_at_gamma_cm-1": 260, "frequencies_at_zone_boundary_cm-1": {"R": [48, 51, 53, 54, 174, 190, 212, 219, 232, 234, 240, 243], "Z": [54, 54, 66, 66, 110, 125, 224, 224, 237, 237, 243, 259], "X": [58, 69, 89, 90, 137, 149, 206, 218, 227, 235, 241, 248], "M": [64, 66, 66, 68, 190, 190, 213, 224, 229, 229, 230, 231], "A": [86, 86, 91, 100, 170, 170, 183, 199, 226, 232, 238, 238]}, "dispersion_cm-1": {"(ζ, 0, 0)": {"ζ = 0": [0, 0, 0, 66, 66, 188, 222, 226, 226, 245, 248, 259], "ζ = 1/8*": [22, 27, 44, 67, 76, 182, 214, 226, 230, 244, 246, 256], "ζ = 1/4*": [40, 55, 69, 81, 94, 171, 202, 226, 231, 241, 245, 250], "ζ = 3/8*": [52, 70, 77, 94, 118, 161, 199, 226, 226, 237, 242, 247], "ζ = 1/2": [58, 69, 89, 90, 137, 149, 206, 218, 227, 235, 241, 248]}, "(ζ, ζ, 0)": {"ζ = 0": [0, 0, 0, 66, 66, 188, 222, 226, 226, 245, 248, 259], "ζ = 1/8*": [35, 42, 56, 73, 81, 177, 208, 228, 229, 241, 245, 255], "ζ = 1/4*": [60, 66, 80, 92, 116, 168, 195, 227, 228, 232, 243, 247], "ζ = 3/8*": [66, 70, 73, 79, 164, 179, 207, 225, 228, 228, 236, 237], "ζ = 1/2": [64, 66, 66, 68, 190, 190, 213, 224, 229, 229, 230, 231]}, "(0, 0, ζ)": {"ζ = 0": [0, 0, 0, 66, 66, 189, 222, 226, 226, 245, 245, 260], "ζ = 1/8*": [17, 17, 31, 67, 67, 181, 225, 225, 227, 244, 244, 260], "ζ = 1/4*": [33, 33, 61, 69, 69, 164, 224, 224, 235, 241, 241, 260], "ζ = 3/8*": [47, 47, 68, 68, 89, 143, 224, 224, 238, 238, 241, 260], "ζ = 1/2": [54, 54, 66, 66, 110, 125, 224, 224, 237, 237, 243, 259]}}, "density_of_states": {"bin_width_cm-1": 20, "percent_of_modes": [0, 1, 7, 18, 9, 1, 2, 4, 7, 2, 8, 28, 12]}, "mean_frequency_cm-1": 163, "mean_frequency_by_element_cm-1": {"Ga": 169, "Sb": 138, "As": 176}, "debye_temperature_of_the_mean_frequency_K": 313, "widest_gap_cm-1": 0, "zero_point_energy_meV_per_atom": 30.3, "vibrational_free_energy_meV_per_atom": {"50 K": 30, "100 K": 25, "200 K": 5, "298 K": -27, "600 K": -166, "1000 K": -410}, "vibrational_entropy_J_per_K_mol_atoms": {"50 K": 4.6, "100 K": 12.7, "200 K": 26.1, "298 K": 35.2, "600 K": 52.0, "1000 K": 64.7}, "isochoric_heat_capacity_J_per_K_mol_atoms": {"50 K": 7.9, "100 K": 15.9, "200 K": 21.9, "298 K": 23.5, "600 K": 24.6, "1000 K": 24.8}, "isochoric_specific_heat_at_298_K_J_per_g_K": 0.279, "mean_on_site_force_constant_N_per_m": {"Ga": 139, "Sb": 173, "As": 159}, "rms_displacement_along_one_axis_at_298_K_Å": {"Ga": 0.1, "Sb": 0.092, "As": 0.091}, "rms_displacement_along_one_axis_at_0_K_Å": {"Ga": 0.044, "Sb": 0.037, "As": 0.041}, "rms_displacement_by_axis_at_298_K_Å": {"Ga": {"c": 0.099, "perpendicular to c": 0.1}, "Sb": {"c": 0.09, "perpendicular to c": 0.094}, "As": {"c": 0.092, "perpendicular to c": 0.091}}}, "structure": {"cell": {"a": 4.157, "c": 5.88}, "sites": [["Ga", "2g", 0, 0.5, 0.2672], ["Sb", "1a", 0, 0, 0], ["As", "1c", 0.5, 0.5, 0.5]], "relaxed_in": "r²SCAN+rVV10", "starting_structure": "an ordered model of a disordered alloy, made by putting other elements into a structure from the Materials Project or the Crystallography Open Database and relaxing it with the learned potential PET-OMat"}, "ground_state": {"method": "r²SCAN+rVV10", "program": "dft", "energy_above_hull_meV_per_atom": 35, "magnetic_order": "none"}, "notes_on_the_results": {"notes": ["The zone's boundary is listed only where a wave doubles the cell. The softest mode there has 64% of its kinetic energy on Sb and 36% on Ga, and moves the atoms mostly perpendicular to c.", "The spectrum has no gap wider than 6 cm⁻¹.", "The remaining notes are on the crystal's structure and ground state.", "In r²SCAN+rVV10, a gap as narrow as this crystal's is often half the real one, or less."]}, "run_times": {"this_property": ["r²SCAN+rVV10 single point, 7 runs (4 atoms, 512 k-points): 13 to 27 s each on 4 vCPUs (AMD EPYC), summing to 2.8 min.", "r²SCAN+rVV10 single point, 21 runs: from 10 s (8 atoms, 256 k-points) to 31 s (16 atoms, 128 k-points) on 16 vCPUs (AMD EPYC), summing to 6.4 min.", "r²SCAN DFPT permittivity and Born charges with their ground state (4 atoms, 392 k-points, 4,400-point k-mesh for the density and further k-points of its own for the field's response): 1.7 min on 4 vCPUs (AMD EPYC).", "phonopy, phonon spectrum and thermal properties from given force constants (4 atoms): 1 s on 4 vCPUs (Intel Xeon).", "phonopy, phonon density of states from given force constants (4 atoms): 1 s on 4 vCPUs (Intel Xeon).", "phonopy, phonon dispersion from given force constants (4 atoms): 1 s on 4 vCPUs (Intel Xeon).", "Together these used 2.0 vCPU-hours."]}}